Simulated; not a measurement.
{"material": "amorphous SiO₂/largely crystalline HfO₂ with an oxide layer of 75% Ga and 25% Nd", "family": "dipole layers between amorphous silica and largely crystalline hafnia", "design": {"dopant": "Ga", "codopant": "Nd", "share": 25}, "added_cations_1e14_per_cm2": {"Ga": 5.44, "Nd": 1.81}, "method": "Learned potentials made this structure. NEP89 quenched the two films, and PET-MAD relaxed them, and then, with every mass set to 25 u, melted the middle of the stack at 5000 K, held it at 3200 K for 4.5 ps, cooled it to 1400 K in 9 ps and then to 100 K, and relaxed it. r²SCAN in our DFT code at 500 eV (PAW, Γ point, dipole correction) then relaxed it for up to 12 steps, towards 0.12 eV/Å. Atoms tagged 0 stayed where the potentials put them, and those tagged 2 moved as one body. The undoped stacks' and crystalline oxides' values were calculated beforehand in our DFT code, with the same PAW files. A threshold shift is the vacuum step of a blank, which is the same stack with a layer of HfO₂, less this stack's. The learned potential is poor for open 4f shells, so it melted La in place of Nd, and only the DFT relaxation tells the two apart. There Nd is trivalent, with its 4f electrons held in the core, so their levels are left out of the gap.", "check_against_measurements": "This method missed its check: for six elements, differences between mean shifts were 0.32 V off, where 0.25 was allowed and predicting no change gives 0.44. That supports a large change's direction, and not its size. The other quantities are unchecked. No measured shift was compared for Ga. No measured shift was compared for Nd.", "limits": "There is no silicon channel, gate metal or fixed charge, and the layer was put at the interface by hand. The potentials have no explicit long-range electrostatics. PET-MAD's energies favour large dipoles more than r²SCAN's do, so it probably exaggerates differences between layers. The slab's free faces can set its gap. The melt's height is fixed by an assumed volume for each oxide, which the added thickness mostly repeats.", "note": "This is one small glass. Its step scatters from glass to glass by 0.6 to 1.2 V, depending on the layer, so only the mean of many is a prediction. A state's shares are as our DFT code divides it among the atoms, and another division would give other shares.", "caution": "Some of these results are doubtful; see the notes after them.", "zero_of_the_shifts": "The blank only adds HfO₂ to HfO₂, which should shift nothing, yet its vacuum step lies 0.26 ± 0.05 V from that of the stack with no layer, for an unknown cause. So the zero of these shifts is unsure by about that much, and those from the blank were mostly more negative than the measured ones. This layer's mean shift is negative from the blank and positive from the stack with no layer, so the calculation doesn't show which way it moves a threshold.", "threshold_shift_of_all_cells_V": {"mean": -0.177, "standard_error": 0.075, "cells": 128, "mean_from_the_stack_with_no_layer": 0.088}, "r2SCAN": {"vacuum_step_hafnia_less_silica_eV": -2.855, "slab_gap_eV": 3.285, "highest_filled_state_shares": {"O": 0.95, "Si": 0.03, "Hf": 0.0, "Nd": 0.0, "Ga": 0.01}, "lowest_empty_state_shares": {"O": 0.53, "Si": 0.04, "Hf": 0.23, "Nd": 0.02, "Ga": 0.19}, "threshold_shift_V": 1.33, "largest_force_left_eV_per_angstrom": 0.114, "dopants": {"Ga": {"effective_coordination_number": 3.72, "oxygen_bond_angstrom": 1.855, "share_of_its_oxygens_on_Si": 0.67, "share_of_its_oxygens_on_Hf": 0.29}, "Nd": {"effective_coordination_number": 6.21, "oxygen_bond_angstrom": 2.415, "share_of_its_oxygens_on_Si": 0.08, "share_of_its_oxygens_on_Hf": 0.83}}, "Si_O_Si_bridges": 40, "oxygens_on_one_Si": 16, "O_O_bonds": 0}, "structure_from_the_learned_potentials": {"cell_angstrom": [10.5, 10.5, 29.0], "elements": "O Si Si O O O Si O O O O Si O Si Si O Si Si O O O Si Si O O O O O O O O O Si O O O Si Si O O O Si O O O O Si O Si O Si O O O O Si O O Si Si O O Si Si O O Si O Si O O O Hf O O Hf O O Hf O O O Hf Hf Hf O O Hf O O Hf O O Hf O O O Hf O O O O O O Hf Hf O O O O O O O O O O O Hf Hf O O O O O O Hf Hf O O Hf O O Hf Hf Hf O O O O Hf O Hf Hf Hf O O O O O O Nd Ga O O Ga O Ga Ga O Ga O O Nd Ga", "tags": "11011110011110101111101110110111100101000000001100000110011111001001000012212211222112212211122211111112211121121222122111212212221122222111122111111111111111111111", "positions_angstrom": [[10.228, 4.13, 10.193], [1.984, 8.367, 9.468], [0.545, 3.571, 8.913], [0.856, 2.382, 12.232], [7.776, 5.72, 12.138], [8.784, 6.137, 17.876], [4.09, 4.715, 12.677], [4.433, 6.752, 5.326], [5.133, 9.379, 5.822], [8.166, 3.176, 12.282], [4.829, 5.469, 9.536], [7.909, 7.058, 11.191], [9.613, 1.137, 10.467], [8.955, 9.348, 6.962], [4.92, 8.334, 15.54], [5.259, 4.156, 5.382], [0.028, 8.477, 11.944], [9.945, 10.313, 14.177], [3.076, 9.504, 9.824], [5.171, 0.561, 10.504], [6.447, 7.704, 11.138], [8.358, 6.497, 8.216], [3.811, 10.325, 11.023], [5.624, 4.124, 12.5], [3.104, 3.758, 11.733], [4.256, 7.725, 7.763], [8.659, 6.666, 9.791], [8.962, 8.063, 11.907], [6.817, 6.023, 8.14], [6.886, 4.693, 15.504], [10.491, 9.94, 12.698], [6.43, 8.394, 16.374], [6.268, 0.432, 9.355], [9.848, 2.943, 7.938], [9.446, 10.3, 8.176], [7.475, 9.89, 9.805], [4.066, 5.213, 5.76], [2.22, 2.512, 11.209], [5.896, 3.523, 7.792], [5.955, 1.586, 5.867], [10.474, 4.151, 5.649], [6.244, 3.152, 6.246], [1.408, 8.662, 7.999], [2.59, 8.597, 5.759], [10.284, 9.016, 6.037], [8.441, 7.936, 7.536], [7.075, 4.28, 11.783], [1.693, 2.64, 9.672], [6.064, 0.06, 6.48], [7.864, 3.404, 6.06], [1.165, 8.214, 6.466], [2.559, 4.74, 5.312], [1.379, 4.453, 7.815], [7.411, 1.588, 9.005], [4.09, 9.31, 12.223], [1.242, 4.994, 6.264], [0.971, 6.608, 6.295], [2.607, 6.844, 9.45], [0.933, 2.271, 13.918], [8.636, 0.516, 9.379], [8.447, 9.866, 14.487], [6.931, 4.176, 10.151], [9.262, 3.897, 6.724], [3.867, 6.323, 8.553], [2.894, 1.083, 11.468], [5.434, 0.229, 7.98], [4.122, 8.143, 6.165], [0.753, 8.486, 10.518], [6.134, 4.733, 8.853], [9.126, 5.378, 7.366], [7.634, 10.082, 6.323], [3.843, 5.244, 7.359], [4.082, 2.381, 18.258], [5.597, 7.636, 21.871], [5.596, 10.36, 21.678], [0.234, 2.322, 18.12], [9.096, 7.636, 21.87], [7.348, 5.15, 23.632], [3.812, 7.129, 18.186], [2.152, 1.438, 14.592], [9.099, 10.359, 21.678], [0.346, 2.709, 23.682], [9.096, 3.857, 23.259], [9.068, 4.937, 19.514], [7.437, 2.245, 18.471], [3.845, 5.15, 23.633], [9.094, 2.385, 21.87], [2.147, 4.656, 15.673], [3.846, 7.958, 23.685], [7.346, 2.708, 23.688], [9.113, 10.076, 19.497], [0.339, 1.027, 19.936], [5.244, 8.503, 18.681], [9.098, 9.106, 23.261], [0.347, 7.958, 23.684], [0.347, 10.401, 23.635], [3.877, 9.587, 15.632], [2.058, 4.605, 19.632], [5.665, 6.0, 17.921], [0.806, 7.462, 12.934], [7.312, 6.301, 19.998], [7.374, 9.001, 19.823], [1.739, 0.547, 17.468], [0.345, 5.151, 23.633], [2.097, 3.856, 23.259], [7.253, 7.628, 18.29], [2.311, 5.675, 17.928], [2.51, 8.585, 18.452], [7.346, 10.399, 23.635], [3.813, 0.705, 19.84], [0.952, 6.325, 15.725], [9.098, 5.11, 21.675], [5.721, 1.004, 18.053], [2.097, 10.359, 21.678], [5.597, 5.11, 21.676], [5.597, 2.385, 21.872], [7.366, 0.995, 20.059], [5.597, 3.857, 23.259], [7.346, 6.521, 22.159], [0.82, 3.837, 14.294], [0.175, 3.697, 19.65], [0.343, 6.152, 19.94], [2.097, 2.385, 21.87], [5.877, 3.487, 17.965], [3.846, 2.709, 23.685], [3.846, 1.27, 22.161], [5.739, 4.858, 19.637], [7.347, 7.958, 23.686], [2.096, 5.11, 21.676], [2.097, 9.106, 23.26], [9.049, 1.011, 18.024], [8.881, 8.755, 17.892], [0.346, 6.52, 22.158], [5.597, 9.107, 23.261], [0.345, 1.27, 22.16], [2.096, 7.637, 21.868], [3.846, 10.4, 23.636], [7.427, 3.689, 19.934], [3.897, 6.207, 20.015], [1.913, 10.266, 19.443], [4.119, 7.032, 16.115], [7.346, 1.271, 22.161], [3.846, 6.521, 22.158], [5.693, 10.195, 19.601], [10.087, 1.428, 14.375], [4.068, 6.271, 12.306], [3.532, 4.595, 14.213], [0.314, 9.036, 19.683], [0.744, 3.593, 16.708], [8.939, 7.124, 14.999], [9.06, 4.728, 15.624], [0.225, 7.542, 14.599], [8.89, 3.521, 17.814], [2.173, 2.737, 18.73], [5.411, 4.686, 16.454], [0.555, 9.452, 15.197], [2.225, 10.463, 15.713], [9.588, 2.771, 11.243], [4.085, 3.664, 19.796], [5.049, 7.774, 12.28], [3.797, 3.725, 16.671], [5.764, 8.11, 14.098], [0.345, 7.468, 17.932], [7.565, 8.333, 14.833]]}, "structure_after_r2SCAN": {"cell_angstrom": [10.5, 10.5, 29.0], "elements": "O Si Si O O O Si O O O O Si O Si Si O Si Si O O O Si Si O O O O O O O O O Si O O O Si Si O O O Si O O O O Si O Si O Si O O O O Si O O Si Si O O Si Si O O Si O Si O O O Hf O O Hf O O Hf O O O Hf Hf Hf O O Hf O O Hf O O Hf O O O Hf O O O O O O Hf Hf O O O O O O O O O O O Hf Hf O O O O O O Hf Hf O O Hf O O Hf Hf Hf O O O O Hf O Hf Hf Hf O O O O O O Nd Ga O O Ga O Ga Ga O Ga O O Nd Ga", "tags": "11011110011110101111101110110111100101000000001100000110011111001001000012212211222112212211122211111112211121121222122111212212221122222111122111111111111111111111", "positions_angstrom": [[10.254, 4.123, 10.209], [1.984, 8.344, 9.452], [0.545, 3.571, 8.913], [0.887, 2.335, 12.197], [7.77, 5.715, 12.122], [9.029, 5.849, 17.692], [4.131, 4.654, 12.585], [4.433, 6.752, 5.326], [5.133, 9.379, 5.822], [8.21, 3.17, 12.265], [4.831, 5.467, 9.541], [7.921, 7.033, 11.156], [9.604, 1.088, 10.493], [8.955, 9.348, 6.962], [5.086, 8.217, 15.413], [5.259, 4.156, 5.382], [0.037, 8.409, 11.9], [10.056, 10.213, 14.151], [3.088, 9.459, 9.831], [5.188, 0.52, 10.514], [6.455, 7.657, 11.046], [8.358, 6.497, 8.216], [3.828, 10.282, 11.016], [5.658, 4.068, 12.441], [3.139, 3.707, 11.658], [4.256, 7.725, 7.763], [8.701, 6.644, 9.785], [8.952, 8.039, 11.922], [6.817, 6.023, 8.14], [7.126, 4.418, 15.333], [10.557, 9.868, 12.658], [6.596, 8.214, 16.256], [6.272, 0.405, 9.352], [9.848, 2.943, 7.938], [9.446, 10.3, 8.176], [7.472, 9.849, 9.779], [4.066, 5.213, 5.76], [2.239, 2.463, 11.16], [5.896, 3.523, 7.792], [5.955, 1.586, 5.867], [10.474, 4.151, 5.649], [6.244, 3.152, 6.246], [1.408, 8.662, 7.999], [2.59, 8.597, 5.759], [10.284, 9.016, 6.037], [8.441, 7.936, 7.536], [7.116, 4.26, 11.753], [1.686, 2.603, 9.641], [6.064, 0.06, 6.48], [7.864, 3.404, 6.06], [1.165, 8.214, 6.466], [2.559, 4.74, 5.312], [1.379, 4.453, 7.815], [7.412, 1.572, 9.048], [4.116, 9.257, 12.214], [1.242, 4.994, 6.264], [0.971, 6.608, 6.295], [2.598, 6.822, 9.446], [1.006, 2.183, 13.861], [8.633, 0.486, 9.387], [8.582, 9.739, 14.52], [6.971, 4.176, 10.126], [9.262, 3.897, 6.724], [3.867, 6.323, 8.553], [2.907, 1.039, 11.45], [5.434, 0.229, 7.98], [4.122, 8.143, 6.165], [0.725, 8.454, 10.468], [6.134, 4.733, 8.853], [9.126, 5.378, 7.366], [7.634, 10.082, 6.323], [3.843, 5.244, 7.359], [4.28, 2.104, 18.038], [5.814, 7.311, 21.672], [5.813, 10.034, 21.479], [0.457, 2.045, 17.938], [9.314, 7.31, 21.671], [7.566, 4.824, 23.434], [4.022, 6.875, 17.991], [2.249, 1.354, 14.503], [9.316, 10.034, 21.479], [0.563, 2.384, 23.484], [9.314, 3.532, 23.06], [9.273, 4.616, 19.316], [7.646, 1.952, 18.265], [4.063, 4.825, 23.434], [9.312, 2.06, 21.671], [2.304, 4.544, 15.618], [4.063, 7.633, 23.486], [7.563, 2.383, 23.489], [9.335, 9.786, 19.291], [0.564, 0.744, 19.757], [5.438, 8.2, 18.564], [9.315, 8.781, 23.062], [0.564, 7.633, 23.485], [0.564, 10.075, 23.436], [4.061, 9.482, 15.514], [2.278, 4.314, 19.437], [5.859, 5.723, 17.695], [0.836, 7.36, 12.839], [7.52, 6.004, 19.792], [7.592, 8.72, 19.604], [1.943, 0.33, 17.315], [0.563, 4.825, 23.434], [2.314, 3.531, 23.06], [7.476, 7.358, 18.082], [2.503, 5.429, 17.743], [2.698, 8.31, 18.27], [7.564, 10.074, 23.436], [4.027, 0.413, 19.669], [1.074, 6.218, 15.67], [9.315, 4.784, 21.476], [5.924, 0.723, 17.864], [2.314, 10.033, 21.479], [5.814, 4.785, 21.478], [5.814, 2.06, 21.673], [7.582, 0.701, 19.86], [5.814, 3.531, 23.061], [7.563, 6.196, 21.96], [0.886, 3.746, 14.272], [0.384, 3.392, 19.498], [0.561, 5.844, 19.765], [2.314, 2.059, 21.671], [6.089, 3.202, 17.763], [4.064, 2.384, 23.486], [4.063, 0.944, 21.962], [5.939, 4.573, 19.42], [7.564, 7.632, 23.488], [2.313, 4.784, 21.477], [2.314, 8.78, 23.061], [9.275, 0.731, 17.842], [9.132, 8.455, 17.715], [0.563, 6.195, 21.959], [5.815, 8.781, 23.062], [0.562, 0.945, 21.961], [2.313, 7.311, 21.669], [4.064, 10.075, 23.437], [7.624, 3.387, 19.74], [4.106, 5.894, 19.818], [2.134, 9.991, 19.252], [4.264, 6.918, 15.956], [7.563, 0.945, 21.962], [4.063, 6.196, 21.96], [5.902, 9.915, 19.403], [10.188, 1.328, 14.378], [4.082, 6.224, 12.28], [3.616, 4.487, 14.132], [0.536, 8.764, 19.532], [0.937, 3.437, 16.643], [9.064, 6.94, 14.899], [9.297, 4.595, 15.552], [0.336, 7.427, 14.527], [9.094, 3.245, 17.634], [2.392, 2.471, 18.554], [5.64, 4.374, 16.238], [0.7, 9.338, 15.107], [2.394, 10.313, 15.529], [9.608, 2.741, 11.21], [4.309, 3.359, 19.598], [5.074, 7.717, 12.195], [3.992, 3.508, 16.518], [5.909, 8.009, 13.972], [0.575, 7.171, 17.865], [7.718, 8.169, 14.677]]}, "notes_on_the_results": {"known_limit": "Where our DFT code holds a lanthanide's 4f shell in the core, it uses pslibrary's PAW files with an added f projector. That projector was set by agreement with VASP, so a repeat in VASP isn't wholly independent. "}, "run_times": ["melt and quench of 2 cells with the learned potential PET-MAD, 64 runs (164 atoms): 2,640 to 5,559 s each on 4 vCPUs (AMD EPYC, Intel Xeon).", "r²SCAN relaxation in our DFT code, 128 runs (164 atoms): 117 to 1,167 s each on 16 vCPUs (AMD EPYC, Intel Xeon).", "HSE06 single point in our DFT code, 4 runs (164 atoms): 481 to 775 s each on 16 vCPUs (AMD EPYC, Intel Xeon)."]}